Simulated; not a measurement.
{"formula": "NaOs2F11", "space_group": "I4/mcm", "property": "Mössbauer parameters", "of": {"nucleus": "189Os"}, "method": {"name": "r²SCAN", "program": "dft", "known_error": "These runs use the DFT code's usual PAW data, as the ground state did."}, "notes": ["The parameters are for atoms at rest. Velocities are for the γ ray of 36.2 keV. The coupling is eQVzz, for the ground level's tabulated quadrupole moment Q of +860 mb (Stone, IAEA, INDC(NDS)-0833, 2021).", "The hyperfine field rests on the calculated magnetic order, leaves out its orbital and dipolar parts, which can be as large, and isn't given as a value. It has hardly been tested at this nucleus, and may be several times off.", "The isomer shift is against a source of ¹⁸⁹Ir, from the density at the nucleus by a straight line that is fitted to the measured shifts of 5 sites. So few sites, none of them in an alloy, make the known error itself unsure, and three of them are complex ions, which we calculated in salts of our own choice. We haven't compared this nucleus's calculated couplings with measured ones.", "Spin–orbit coupling is left out, which can move the gradients at and beside Os. In our tests it moved some heavy elements' by next to nothing, and Bi's in Bi₂Se₃ by over half.", "The gradients are those of the magnetic state, whose order, uneven filling of the orbitals or slight distortion can give a site a gradient or an asymmetry that the structure's symmetry forbids.", "The gradient at Os depends on how its open d shell is filled, which spin–orbit coupling, left out here, can change. In our tests on four salts of Fe with nearly degenerate d orbitals, the splittings were mostly 1.6 to 3 times too large.", "The remaining notes are on the crystal's structure and ground state.", "With spin–orbit coupling a gap in r²SCAN is usually too narrow, so it needn't be nearer the real one than the gap without.", "The magnetic orders were compared without spin–orbit coupling, which is strong on Os, and can change which is lowest.", "r²SCAN can choose the wrong magnetic order, or give one to a crystal that really has none."], "caution": "The crystal's structure or ground state is in some doubt; see the notes after the results.", "structure": {"cell": {"a": 8.987, "c": 10.455}, "sites": [["Na", "4a", 0, 0, 0.25], ["Os", "8h", 0.159, 0.659, 0], ["F", "4d", 0, 0.5, 0], ["F", "8h", 0.3025, 0.8025, 0], ["F", "32m", 0.0556, 0.2351, 0.3727]], "relaxed_in": "r²SCAN", "starting_structure": "a calculated one from the Alexandria database"}, "values": {"sites": {"Os": {"isomer_shift_mm_per_s": 0.32, "quadrupole_coupling_mm_per_s": 19.24, "Vzz_1e21_V_per_m2": 27.0, "asymmetry": 0.01, "Vzz_axis": "at right angles to c (towards a neighbouring F)", "contact_hyperfine_field_T": null}}}, "ground_state": {"method": "r²SCAN", "program": "dft", "energy_above_hull_meV_per_atom": 23, "magnetic_order": "antiferromagnetic"}, "notes_on_the_results": {"notes": ["At Os the calculation gives a contact hyperfine field of size 134.1 T.", "By Löwdin's projections in the DFT code, Os's d orbitals hold 5.35 electrons, and dxy + dx²−y² − (dxz + dyz)/2 − dz² is +0.04, with z along the axis of Vzz. These counts move charge from anions to cations, so they compare only between sites with like neighbours, and to about 0.03 electron. A positive imbalance makes Vzz more positive, but uneven p orbitals, which aren't counted, often outweigh it.", "The remaining notes are on the crystal's structure and ground state.", "Without a U, the gap in r²SCAN of a compound with moments on an open d shell can be several times too narrow."]}, "run_times": {"this_property": ["r²SCAN single point with electric field gradients (28 atoms, 108 k-points, spin-polarised): 3.9 min on 4 vCPUs (Intel Xeon).", "r²SCAN single point (28 atoms, 108 k-points, spin-polarised): 1.7 min on 16 vCPUs (Intel Xeon).", "Together these used 43 vCPU-minutes."]}}